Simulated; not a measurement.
{"formula": "RbMnF3", "space_group": "Pm-3m", "property": "the electronic and static permittivities, Born charges and optical vibrations at Γ", "method": {"name": "the dielectric response, starting from the crystal as relaxed in RPBE", "program": "our DFT code", "run_in": "RPBE", "as_run": ["Our DFT code calculated the response to a field and the vibrations at Γ by perturbation theory in RPBE, for the relaxed crystal, in its magnetic order."], "by_quantity": ["birefringence: RPBE, of the electrons alone, at long wavelengths; in size", "refractive index: RPBE, of the electrons alone, at long wavelengths"], "in_general": "Perturbation theory gives the electronic permittivity and, except in most magnets, the Born charges. Where it can't take the ground state's functional, another stands in. Harmonic vibrations give the ions' part. Against measurements, r²SCAN's electronic permittivity was typically 5% off (HSE06's 2%), at worst 31% high or 66% low, and the top frequency 3%. Across 120 crystals, r²SCAN's static permittivity was typically 4% off below 20, and 21% above. Our DFT code gives the electrons' response and force constants. A repeat uses VASP. Our own scripts take slopes where runs give only forces or Berry phases, impose symmetry and sum rules, find the modes, and apply Gonze and Lee's formulas."}, "notes": ["Our DFT code calculated the response to a field and the vibrations at Γ by perturbation theory in RPBE, for the relaxed crystal, in its magnetic order."], "values": {"electronic_permittivity": 2.5, "static_permittivity": 11.9, "refractive_index": 1.581, "birefringence": 0, "lowest_optical_vibration_at_Γ_in_cm⁻¹": 89, "highest_vibration_at_Γ_without_the_longitudinal_shift_in_cm⁻¹": 275, "highest_vibration_at_Γ_with_the_longitudinal_shift_in_cm⁻¹": 373}, "structure": {"cell": {"a": 4.391}, "sites": [["Rb", "1a", 0, 0, 0], ["Mn", "1b", 0.5, 0.5, 0.5], ["F", "3c", 0, 0.5, 0.5]], "relaxed_in": "RPBE", "starting_structure": "a calculated one from the Materials Project"}, "notes_on_the_results": {"notes": ["Electronic permittivity ε∞, with the ions held: 2.50. Well below the gap and above the vibrations, the mean gives a refractive index of 1.581.", "Born charges in e, as means over directions: Rb +1.24, Mn +2.49, F −1.24 (principal values −1.90, −0.91 and −0.91).", "Static permittivity, with the ions free and the cell held: 11.9. Of the 9.45 that the ions add to the mean, 5.37 comes from the vibration at 168 cm⁻¹ (kinetic energy 52% Mn and 47% F), 3.31 from that at 89 cm⁻¹ (56% Rb, 27% F and 17% Mn) and 0.78 from that at 275 cm⁻¹ (97% F). The polar vibrations' mean frequency, weighted by what each adds and taken over inverse squares, is 124 cm⁻¹.", "Optical vibrations at Γ, without the longitudinal shift, in cm⁻¹: 89* (×3), 142 (×3), 168* (×3), 275* (×3). Those marked * are infrared-active. The lowest one's kinetic energy is 56% Rb, 27% F and 17% Mn, and the highest one's 97% F. With the field that a long polar wave brings, the highest frequency in any direction is 373 cm⁻¹, and that vibration's kinetic energy is 73% F and 25% Mn."]}, "run_times": {"this_calculation": ["Our DFT code, RPBE DFPT Γ-point phonons, permittivity and Born charges with their ground state (10 atoms, 4×4×4 k-mesh, spin-polarised): 27 s on 16 vCPUs (AMD EPYC)."]}}